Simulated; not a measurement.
{"formula": "C12H8F12I2N2", "space_group": "P-1", "property": "refractive index and optical absorption", "method": {"name": "r²SCAN+rVV10 by independent particles, moved to HSE06's gap, without excitons, local fields, phonons or spin–orbit coupling", "program": "dft", "known_error": "In our tests on three crystals of molecules or rare-gas atoms the refractive index was 6 to 9% too high, partly because their relaxed cells are denser than the measured ones."}, "notes": ["Local fields, which are strong in a molecule or a molecular ion, would lower the index most along its bonds, and can halve the birefringence. If p, d or f levels of I form a band edge, spin–orbit coupling mixes them, which can brighten a weak or forbidden transition, though not one that parity forbids, and can shrink the spread between polarisations.", "The onsets rest on HSE06's gap, which is too narrow in such crystals, and leave out excitons, which lower a real edge and so take back much of that error, or reverse it. In our two tests, that gap lay 0.3 and 0.4 eV above the measured edge of absorption.", "Coordinates of k are in the reciprocal axes of the conventional cell.", "The remaining notes are on the crystal's structure and ground state.", "In a crystal of molecules, the gap in r²SCAN+rVV10 was typically 35 to 45% narrower than by G₀W₀ in our tests.", "With spin–orbit coupling a gap in r²SCAN+rVV10 is usually too narrow, so it needn't be nearer the real one than the gap without."], "caution": "Some of these results are doubtful; see the notes after them.", "values": {"refractive_index_at_long_wavelengths": 1.62, "electronic_permittivity": 2.62, "refractive_index_at_589_nm": 1.64, "refractive_index_at_589_nm_by_polarisation": {"at 30° from b": 1.55, "at 37° from c": 1.57, "at 49° from a": 1.79}, "birefringence_at_long_wavelengths": 0.213, "birefringence_at_589_nm": 0.233, "abbe_number": 43, "onset_of_direct_absorption_at_1_per_μm_eV": 5.45, "onset_above_band_gap_eV": 0.08, "onset_of_direct_absorption_at_10_per_μm_eV": 6.23, "direct_absorption_at_589_nm_per_μm": 0, "efficiency_of_an_ideal_solar_cell_0.5_μm_thick_by_direct_absorption_percent": 0.0}, "structure": {"cell": {"a": 5.194, "b": 6.682, "c": 13.685, "alpha": 74.67, "beta": 84.75, "gamma": 73.86}, "sites": [["C", "2i", 0.02, 0.29, 0.0964], ["C", "2i", 0.0323, 0.7369, 0.3245], ["C", "2i", 0.0617, 0.0356, 0.5405], ["C", "2i", 0.1518, 0.8329, 0.396], ["C", "2i", 0.2998, 0.1844, 0.0834], ["C", "2i", 0.3507, 0.0532, 0.0039], ["H", "2i", 0.2401, 0.9303, 0.0247], ["H", "2i", 0.2777, 0.1593, 0.9305], ["H", "2i", 0.3751, 0.0816, 0.157], ["H", "2i", 0.408, 0.309, 0.0621], ["N", "2i", 0.2031, 0.6237, 0.8941], ["I", "2i", 0.3496, 0.5729, 0.2359], ["F", "2i", 0.1003, 0.4016, 0.6203], ["F", "2i", 0.1421, 0.1036, 0.7381], ["F", "2i", 0.227, 0.1558, 0.4925], ["F", "2i", 0.2039, 0.8593, 0.6056], ["F", "2i", 0.2919, 0.9664, 0.339], ["F", "2i", 0.3194, 0.6696, 0.4587]], "relaxed_in": "r²SCAN+rVV10", "starting_structure": "a measured one from the Crystallography Open Database"}, "ground_state": {"method": "r²SCAN+rVV10", "program": "dft", "energy_above_hull_meV_per_atom": 312, "magnetic_order": "none"}, "notes_on_the_results": {"notes": ["Every transition is moved up by 0.92 eV, which makes the least direct gap 5.43 eV, as in HSE06. The band gap in HSE06 is 5.37 eV, and without phonons nothing is absorbed between the two.", "The transition across r²SCAN+rVV10's least direct gap, at the zone-boundary point k = (0.5, 0.5, 0), is weak: its Kane energy 2|p|²/m is 0.02 eV, as a mean over polarisations. The first transition at that point whose mean Kane energy is 1 eV or more lies 0.83 eV higher.", "Some polarisation reaches 1 per μm at 5.43 eV, and at 5.83 eV all of them do, a spread of 0.40 eV. The first polarisation lies at 37° from b and the last at 5° from a, 80° apart. In between, the strongest absorption falls back to 0.04 per μm, at 5.68 eV.", "Up to 12 eV, the mean ε₂, smoothed by 0.1 eV, has peaks of 3.7 at 6.3 eV, 3.2 at 7.2 eV and 2.8 at 9.2 eV.", "Spin–orbit coupling, which is left out, narrows the least direct gap by 0.25 eV, and may move the onsets by as much."]}, "run_times": {"this_property": ["HSE06 single point with band energies (36 atoms, 18 k-points, bands at 8 k-points): 20 s on 16 vCPUs (AMD EPYC).", "r²SCAN+rVV10 single point with independent-particle optics (36 atoms, 40 k-points, 20-point k-mesh for the optics, 191 bands, k·p interpolation between the k-points): 22 s on 16 vCPUs (AMD EPYC).", "r²SCAN+rVV10 single point with independent-particle optics (36 atoms, 40 k-points, 1 k-point for the optics, 64 empty bands): 24 s on 16 vCPUs (AMD EPYC).", "Together these used 18 vCPU-minutes."]}}